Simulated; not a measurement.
{"formula": "SrPtSb2", "space_group": "Cmcm", "property": "relaxed structure and formation energy", "method": {"name": "r²SCAN+rVV10", "program": "our DFT code"}, "notes": ["A learned potential took the relaxation's first steps, and DFT finished it. No distortion of lower symmetry was looked for, except any that an order of spins or orbitals brings, so the crystal may be unstable against one.", "The values with spin–orbit coupling rest on a further run, with no atom moved. All the others leave it out. In our tests on six compounds, our DFT code and VASP differed by 0.01 eV per atom on average in the coupling's effect on the formation energy.", "The hull is built from a list of measured and predicted phases of these elements, in the same method. Most of those were relaxed by a learned potential and then loosely by DFT, which in a few left the potential's cell as it was.", "In our tests the cohesive energies of 22 transition metals missed by 0.4 eV per atom on average, and a compound carries its elements' errors in proportion.", "The states at the Fermi level are averaged over about 0.1 eV.", "A label such as Sb1 counts that element's sites, in the structure's order.", "The formation energy is relative to fcc Sr (ferromagnetic in r²SCAN+rVV10, unlike the real metal; the moments lower that metal by about 8 meV per Sr atom), fcc Pt and rhombohedral Sb.", "Our list of phases has no other structure of this formula, so none was compared."], "values": {"formation_energy_eV_per_atom": -0.836, "energy_above_hull_meV_per_atom": 54, "cohesive_energy_eV_per_atom": 4.25, "band_gap_eV": 0.0, "states_at_fermi_level_per_eV_per_atom": 0.3, "unenhanced_sommerfeld_coefficient_mJ_per_K2_per_mol_of_atoms": 0.71, "density_g_per_cm3": 8.22, "volume_Å3_per_atom": 26.56, "magnetic_order": "none", "formation_energy_with_spin_orbit_eV_per_atom": -0.819, "band_gap_with_spin_orbit_eV": 0.0, "states_at_fermi_level_with_spin_orbit_per_eV_per_atom": 0.3, "dimensions_of_bonding": 3, "is_polar": false, "nearest_neighbours_Å": {"Pt–Sb": 2.63, "Sr–Sb": 3.43}, "neighbours": {"Sr": "10 Sb at 3.43 to 3.67 Å and 5 Pt (4 at 3.71 and 1 at 3.77 Å)", "Pt": "5 Sb (1 at 2.63, 2 at 2.66 and 2 at 2.73 Å) and 5 Sr (4 at 3.71 and 1 at 3.77 Å)", "Sb1": "1 Pt at 2.63 Å, 2 Sb at 2.89 Å and 6 Sr (2 at 3.54 and 4 at 3.64 Å)", "Sb2": "4 Pt (2 at 2.66 and 2 at 2.73 Å), 4 Sr (2 at 3.43 and 2 at 3.67 Å) and 4 Sb at 3.44 Å"}, "lowest_mixture_of_other_formulas": [{"formula": "PtSb2", "space_group": "Pa-3", "share_of_atoms": 0.417, "formation_energy_eV_per_atom": -0.53, "structure_is_from": "the Materials Project"}, {"formula": "SrPtSb", "space_group": "I4_1md", "share_of_atoms": 0.333, "formation_energy_eV_per_atom": -1.065, "structure_is_from": "Alexandria"}, {"formula": "Sr5Sb4", "space_group": "Cmce", "share_of_atoms": 0.25, "formation_energy_eV_per_atom": -1.254, "structure_is_by_analogy": true}], "energy_above_that_mixture_meV_per_atom": 54}, "structure": {"cell": {"a": 4.686, "b": 18.097, "c": 5.011}, "sites": [["Sr", "4c", 0, 0.1066, 0.25], ["Pt", "4c", 0, 0.3147, 0.25], ["Sb", "4c", 0, 0.4602, 0.25], ["Sb", "4c", 0, 0.745, 0.25]], "relaxed_in": "r²SCAN+rVV10", "before_relaxation": {"source": "a calculated one, made by putting other elements into a structure from the Materials Project or the Crystallography Open Database and relaxing it with the learned potential PET-OMat", "space_group": "Cmcm", "cell": {"a": 4.705, "b": 18.803, "c": 5.006}, "sites": [["Sr", "4c", 0, 0.1067, 0.25], ["Pt", "4c", 0, 0.3167, 0.25], ["Sb", "4c", 0, 0.4569, 0.25], ["Sb", "4c", 0, 0.7459, 0.25]]}}, "notes_on_the_results": {"notes": ["The relaxed crystal is itself among the listed phases, one from Alexandria.", "No moments survive from a start with parallel spins.", "Its electrons could fill whole bands, but these overlap the next by at least 1.29 eV."], "on_the_method": {"known_error": "On compounds with a large volume per atom in our tests, it missed measured formation enthalpies by 0.06 eV per atom and volumes by 1.7% on average. Its competing phases and elements may have used any of our builds. Put on one zero, their energies agreed within 0.13 meV per atom in nine of ten, but about one magnetic run in fifty ended in another state."}}, "run_times": {"relaxation_and_ground_state": ["The learned potential PET-MAD, first guess at the structure, which DFT may not use (8 atoms): 10 s on 4 vCPUs (Intel Xeon).", "Our DFT code, r²SCAN+rVV10 single point, 3 runs (8 atoms): from 7 s (189 k-points, light settings) to 14 s (48 k-points, spin-polarised) on 4 vCPUs (AMD EPYC), summing to 31 s.", "Our DFT code, r²SCAN+rVV10 single point (8 atoms, 450 k-points): 9 s on 16 vCPUs (AMD EPYC).", "Our DFT code, r²SCAN+rVV10 relaxation, 2 runs (8 atoms, 5 steps): 12 s (216 k-points) and 14 s (450 k-points) on 16 vCPUs (AMD EPYC).", "Our DFT code, r²SCAN+rVV10 single point with band energies (8 atoms, 216 k-points, bands at 202 k-points): 11 s on 16 vCPUs (AMD EPYC).", "Our DFT code, r²SCAN+rVV10 single point with density of states (8 atoms, 100 k-points, 800-point k-mesh for the density of states): 11 s on 16 vCPUs (AMD EPYC).", "Our DFT code, r²SCAN+rVV10+SOC single point with density of states (8 atoms, 100 k-points, 800-point k-mesh for the density of states): 29 s on 16 vCPUs (AMD EPYC).", "Together these used 26 vCPU-minutes."]}}